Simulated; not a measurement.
{"material": "amorphous Al₀.₅Ta₀.₅O₁.₄₅N₀.₃₆ on 4H-SiC", "family": "amorphous insulators on GaN and silicon carbide", "design": {"channel": "4H-SiC", "host": "Ta", "guest": "Al", "share": 0.5, "nitrogen": 0.2}, "what": "one cell of amorphous Al₀.₅Ta₀.₅O₁.₄₅N₀.₃₆", "formula": "Al19Ta19N14O55", "method": "Quenched from the melt with the learned potential PET-MAD, which also gave the vibrations, and relaxed with its cell in r²SCAN (our DFT code). The gap with vibrations is from one snapshot, so its difference from the gap at rest is noisy. A gap is at Γ. It passes over one filled level for every 20 anions, and up to as many empty ones that are spread over fewer than ten atoms. The optical permittivity is from r²SCAN in VASP.", "check_against_measurements": {"summary": "Barriers for holes were compared with 18 photoemission values from three groups, mostly of simple oxides on GaN. A change of insulator within one group's values was 0.63 eV off, against 1.03 eV for predicting no change, but among the metal oxides alone it was hardly better than predicting no change. Barriers for electrons failed the same check (1.6 eV off, no better than no change), and oxynitrides, the interface's own dipole and the other properties are unchecked.", "properties": {"barrier for holes": {"bar": "missed, with an error in a change of 0.63 eV, where 0.5 was allowed and predicting no change gives 1.03", "least_change_taken_as_resolved": "0.65 eV"}}, "failed": {"barrier for electrons": "an error in a change of 1.63 eV, against a bar of 0.50 and 1.60 for predicting no change"}}, "known_limit": "Against 12 measured cases on GaN and SiC, ten of this method's conduction edges were within about 0.8 eV, as often high as low. MgO's was about 3 eV too low, and that of an oxide of Al and Ti 1.5 eV too high. So a change in the barrier for electrons between insulators was no better than predicting none.", "caveats": ["By our own rule, a cell is partly crystallised if its cations' strongest Bragg peak is over half a perfect crystal's. Glassy ones have 0.15 to 0.4 of it, and some lie between.", "The hybrid's gaps of these glasses can miss those of real films by about 2 eV either way. Silica's is 9.9 eV against a measured 8.9 (Afanas'ev and Stesmans, 2000), and MgO's barriers on GaN are 2.3 eV for holes and 0.1 for electrons, against a measured 1.2 and 2.8 (Supardan and colleagues, 2019)."], "quench_ps": 14.1, "partly_crystallised": false, "density_g_cm3": 6.003, "optical_permittivity_zz": 4.066, "gap_ev": {"r2scan": 3.373, "hse06": 4.01, "dielectric_dependent_pbe0": 4.734, "dielectric_dependent_pbe0_with_vibrations": 4.542}, "cations": {"Al": {"anions_around": 4.211, "median_bond_angstrom": 1.803}, "Ta": {"anions_around": 5.579, "median_bond_angstrom": 2.002}}, "largest_force_left_ev_angstrom": 0.053, "structure_from_learned_potential": {"lattice_angstrom": [[11.192, 0.0, 0.0], [0.0, 11.192, 0.0], [0.0, 0.0, 11.192]], "sites_fractional": [["O", 0.5578, 0.9045, 0.2038], ["O", 0.5504, 0.1751, 0.8204], ["O", 0.6847, 0.5185, 0.2555], ["O", 0.5815, 0.1629, 0.3126], ["N", 0.6171, 0.3544, 0.1246], ["O", 0.9175, 0.3868, 0.5932], ["Ta", 0.5657, 0.2565, 0.0021], ["Ta", 0.2824, 0.671, 0.4609], ["Ta", 0.2929, 0.8563, 0.9232], ["O", 0.4034, 0.2482, 0.0398], ["Al", 0.6798, 0.1076, 0.7397], ["O", 0.6561, 0.5985, 0.988], ["N", 0.8927, 0.8839, 0.5756], ["Ta", 0.0653, 0.4111, 0.2206], ["Ta", 0.5809, 0.589, 0.5606], ["O", 0.4085, 0.5322, 0.0137], ["Al", 0.3193, 0.985, 0.3119], ["O", 0.8922, 0.9238, 0.9098], ["O", 0.7529, 0.7394, 0.7731], ["O", 0.9832, 0.9415, 0.3614], ["Al", 0.706, 0.8616, 0.2392], ["Al", 0.0482, 0.9572, 0.2214], ["Al", 0.8776, 0.7713, 0.1089], ["O", 0.4193, 0.462, 0.2184], ["N", 0.0601, 0.3326, 0.3673], ["N", 0.3352, 0.2865, 0.3964], ["Al", 0.3023, 0.453, 0.1127], ["O", 0.3244, 0.7978, 0.0754], ["O", 0.1823, 0.5458, 0.177], ["N", 0.983, 0.3334, 0.0954], ["Al", 0.924, 0.3131, 0.4543], ["O", 0.3979, 0.069, 0.1936], ["O", 0.6255, 0.0976, 0.056], ["O", 0.145, 0.7232, 0.3645], ["Ta", 0.0103, 0.0294, 0.9342], ["N", 0.7392, 0.6373, 0.5116], ["Al", 0.4343, 0.8007, 0.1877], ["N", 0.5959, 0.4473, 0.6512], ["O", 0.9489, 0.685, 0.4682], ["Al", 0.3052, 0.5371, 0.8913], ["N", 0.0373, 0.3291, 0.8161], ["O", 0.3684, 0.4793, 0.7614], ["O", 0.8469, 0.1376, 0.9759], ["Ta", 0.6818, 0.3368, 0.2924], ["Ta", 0.3958, 0.0914, 0.7916], ["Al", 0.1595, 0.7157, 0.7339], ["Al", 0.7577, 0.0011, 0.9763], ["O", 0.8228, 0.4998, 0.8162], ["O", 0.7304, 0.9633, 0.3544], ["O", 0.223, 0.308, 0.1642], ["Ta", 0.5722, 0.8344, 0.7733], ["O", 0.1444, 0.1768, 0.9822], ["Al", 0.7827, 0.6299, 0.8959], ["Ta", 0.8209, 0.6007, 0.3577], ["O", 0.2572, 0.0776, 0.6829], ["O", 0.9856, 0.0584, 0.1206], ["O", 0.4673, 0.8027, 0.8954], ["O", 0.797, 0.2183, 0.2353], ["N", 0.7975, 0.7295, 0.2538], ["O", 0.5709, 0.3822, 0.89], ["O", 0.2121, 0.4343, 0.9724], ["O", 0.9764, 0.561, 0.2584], ["Ta", 0.3135, 0.937, 0.5809], ["Al", 0.4144, 0.4394, 0.3724], ["O", 0.2566, 0.4976, 0.4208], ["O", 0.0294, 0.8033, 0.1644], ["O", 0.4493, 0.5877, 0.4426], ["O", 0.0031, 0.6993, 0.7141], ["Ta", 0.8196, 0.014, 0.4842], ["O", 0.3081, 0.2541, 0.8059], ["Al", 0.09, 0.3348, 0.9698], ["Ta", 0.4874, 0.3644, 0.7395], ["O", 0.8221, 0.4078, 0.3781], ["O", 0.5266, 0.6788, 0.1897], ["Ta", 0.8625, 0.7292, 0.6282], ["O", 0.1328, 0.9177, 0.963], ["N", 0.5432, 0.7075, 0.6706], ["O", 0.1584, 0.2909, 0.5916], ["O", 0.6979, 0.0553, 0.5936], ["Ta", 0.466, 0.2057, 0.4504], ["O", 0.0445, 0.0901, 0.7797], ["N", 0.3417, 0.0302, 0.9422], ["Al", 0.0328, 0.8253, 0.456], ["O", 0.7766, 0.2301, 0.7553], ["Ta", 0.2714, 0.1506, 0.0972], ["O", 0.4628, 0.2312, 0.622], ["O", 0.6795, 0.9798, 0.8369], ["O", 0.8893, 0.6748, 0.9942], ["O", 0.8918, 0.1629, 0.4771], ["O", 0.2088, 0.6422, 0.603], ["Ta", 0.5635, 0.5395, 0.1109], ["Al", 0.1981, 0.3505, 0.4521], ["Ta", 0.8797, 0.3612, 0.7497], ["Al", 0.5565, 0.0613, 0.1975], ["O", 0.1611, 0.8873, 0.5268], ["Al", 0.0929, 0.6702, 0.2267], ["N", 0.3753, 0.0398, 0.4548], ["O", 0.3415, 0.8305, 0.3072], ["O", 0.2283, 0.6711, 0.8712], ["O", 0.3798, 0.7892, 0.5325], ["O", 0.243, 0.8512, 0.7492], ["O", 0.192, 0.032, 0.22], ["Al", 0.8942, 0.194, 0.1181], ["O", 0.7756, 0.9003, 0.0998], ["Ta", 0.1556, 0.2201, 0.7375], ["N", 0.4645, 0.9591, 0.7042], ["N", 0.5618, 0.3608, 0.4146]]}, "structure_after_r2scan": {"lattice_angstrom": [[11.173, -0.007, 0.157], [-0.007, 11.012, -0.026], [0.157, -0.026, 11.302]], "sites_fractional": [["O", 0.5561, 0.9067, 0.2102], ["O", 0.5497, 0.1768, 0.8148], ["O", 0.6861, 0.5185, 0.2529], ["O", 0.5756, 0.1667, 0.3111], ["N", 0.6161, 0.3548, 0.1234], ["O", 0.9179, 0.3918, 0.5948], ["Ta", 0.5701, 0.2575, 0.9995], ["Ta", 0.2797, 0.6823, 0.4608], ["Ta", 0.29, 0.8503, 0.9255], ["O", 0.4048, 0.251, 0.036], ["Al", 0.6827, 0.104, 0.7411], ["O", 0.6551, 0.6051, 0.9892], ["N", 0.9001, 0.88, 0.5759], ["Ta", 0.0685, 0.4075, 0.2208], ["Ta", 0.5771, 0.5876, 0.558], ["O", 0.4108, 0.5333, 0.0128], ["Al", 0.3144, 0.9893, 0.3106], ["O", 0.8915, 0.9224, 0.9088], ["O", 0.7517, 0.7382, 0.7716], ["O", 0.9876, 0.941, 0.3664], ["Al", 0.7039, 0.8626, 0.2424], ["Al", 0.0465, 0.9561, 0.2221], ["Al", 0.8772, 0.7704, 0.1091], ["O", 0.4169, 0.4624, 0.2161], ["N", 0.0567, 0.3328, 0.3685], ["N", 0.3305, 0.2916, 0.3997], ["Al", 0.3033, 0.4502, 0.1104], ["O", 0.3264, 0.7999, 0.0774], ["O", 0.1831, 0.5464, 0.1725], ["N", 0.9826, 0.3332, 0.0989], ["Al", 0.9198, 0.316, 0.4571], ["O", 0.3959, 0.0706, 0.1918], ["O", 0.6236, 0.096, 0.054], ["O", 0.1401, 0.7224, 0.3606], ["Ta", 0.0093, 0.0292, 0.9348], ["N", 0.7338, 0.6435, 0.5087], ["Al", 0.4327, 0.8016, 0.19], ["N", 0.6083, 0.4454, 0.6475], ["O", 0.9492, 0.6742, 0.4713], ["Al", 0.3101, 0.536, 0.8918], ["N", 0.0364, 0.3317, 0.8177], ["O", 0.3787, 0.4815, 0.762], ["O", 0.8478, 0.138, 0.9792], ["Ta", 0.6786, 0.3384, 0.2921], ["Ta", 0.3943, 0.0937, 0.7895], ["Al", 0.1624, 0.7145, 0.7338], ["Al", 0.7562, 0.9996, 0.9774], ["O", 0.8218, 0.5012, 0.818], ["O", 0.7329, 0.9629, 0.3581], ["O", 0.2229, 0.3073, 0.163], ["Ta", 0.572, 0.8326, 0.7711], ["O", 0.14, 0.1763, 0.9847], ["Al", 0.7827, 0.6345, 0.8956], ["Ta", 0.8193, 0.6008, 0.3567], ["O", 0.2597, 0.0787, 0.6803], ["O", 0.981, 0.0544, 0.1231], ["O", 0.4653, 0.8028, 0.8932], ["O", 0.7923, 0.2147, 0.2369], ["N", 0.7995, 0.7316, 0.2556], ["O", 0.579, 0.3835, 0.8882], ["O", 0.2152, 0.4325, 0.9709], ["O", 0.9756, 0.56, 0.2579], ["Ta", 0.3205, 0.9351, 0.5809], ["Al", 0.4087, 0.4452, 0.3699], ["O", 0.2501, 0.5063, 0.413], ["O", 0.0281, 0.8022, 0.1636], ["O", 0.4444, 0.5893, 0.4439], ["O", 0.0062, 0.696, 0.7135], ["Ta", 0.8249, 0.0095, 0.4838], ["O", 0.3042, 0.2557, 0.8065], ["Al", 0.0891, 0.3359, 0.9698], ["Ta", 0.4979, 0.365, 0.7388], ["O", 0.8156, 0.4067, 0.3822], ["O", 0.5263, 0.6795, 0.1952], ["Ta", 0.8665, 0.7236, 0.6281], ["O", 0.1316, 0.9145, 0.965], ["N", 0.5388, 0.7016, 0.675], ["O", 0.156, 0.2976, 0.5924], ["O", 0.703, 0.045, 0.5984], ["Ta", 0.4605, 0.21, 0.4506], ["O", 0.0476, 0.0877, 0.7811], ["N", 0.3401, 0.0319, 0.9412], ["Al", 0.0347, 0.8187, 0.4562], ["O", 0.7801, 0.2267, 0.7587], ["Ta", 0.2735, 0.1457, 0.0885], ["O", 0.4616, 0.2338, 0.6213], ["O", 0.6783, 0.9789, 0.8406], ["O", 0.8893, 0.6749, 0.9929], ["O", 0.8913, 0.1631, 0.4808], ["O", 0.218, 0.6391, 0.6059], ["Ta", 0.5623, 0.5404, 0.1107], ["Al", 0.1916, 0.3587, 0.4525], ["Ta", 0.8807, 0.3621, 0.7504], ["Al", 0.5538, 0.0647, 0.1965], ["O", 0.1729, 0.8636, 0.5245], ["Al", 0.0927, 0.6691, 0.225], ["N", 0.3703, 0.0421, 0.4527], ["O", 0.3364, 0.8315, 0.309], ["O", 0.2293, 0.6709, 0.8722], ["O", 0.3941, 0.7913, 0.5285], ["O", 0.2456, 0.8518, 0.7498], ["O", 0.1899, 0.0317, 0.2174], ["Al", 0.8931, 0.1922, 0.1211], ["O", 0.772, 0.8985, 0.1004], ["Ta", 0.1556, 0.2228, 0.7355], ["N", 0.4664, 0.96, 0.6998], ["N", 0.5568, 0.3673, 0.4145]]}, "run_times": ["r²SCAN and HSE06 on the channel's crystal in our DFT code (8 atoms): 8 s on 16 vCPUs (Intel Xeon).", "melt, quench and vibrations of the glass with PET-MAD, 6 runs (107 atoms): 2,196 to 2,547 s each on 4 vCPUs (AMD EPYC).", "r²SCAN relaxation of the glass in our DFT code, 6 runs (107 atoms): 166 to 390 s each on 16 vCPUs (AMD EPYC, Intel Xeon).", "levels of the glass in our DFT code, once with HSE06 and twice with dielectric-dependent PBE0, 6 runs (107 atoms): 155 to 775 s each on 16 vCPUs (AMD EPYC, Intel Xeon).", "melt and quench of the insulator on the channel with PET-MAD, 10 runs (286 atoms): 1,105 to 1,803 s each on 16 vCPUs (AMD EPYC).", "r²SCAN relaxation of the stack in our DFT code, 10 runs (382 atoms): 246 to 665 s each on 16 vCPUs (Intel Xeon)."]}